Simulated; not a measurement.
{"series": "recombinative desorption, as the cover of the other sites changes (reaction: Cl* + H* → HCl(g); crystal: Si₀.₅Ge₀.₅; face: (001)-2×1; at neighbouring atoms of two dimers in one row (Si–Cl and Si–H))", "what_changes": "the cover of the other sites", "about": "These values are gathered from the members' own records, and the series may have further members that aren't given here. A pair of members is compared in the methods that have both. The methods disagree on it if two put it in opposite orders, each by more than any stated margin, and it's otherwise too close to tell if one is within that margin. Signs are counted likewise. A percentage is null where the mean size is within the margin. Agreement between methods doesn't show that they're right.", "quantities": [{"quantity": "the largest rise on the whole way from the reactants to the products, any desorption included, in eV", "methods_and_checks": ["Plane-wave PAW DFT on slabs in the DFT code, with no zero-point terms. A learned potential proposed the structures, r²SCAN+rVV10 converged them, and any other method is a single point on those. This sort of step missed our check against measurements. Against 6 measured barriers to the desorption of H₂ from Si, Ge and diamond, and of HCl and HBr from Ge, with zero-point terms added and the lowest of our mechanisms for each, r²SCAN+rVV10 was off by 0.33 eV on average (15% of their mean size), and too high in 4. On the same structures the error was 0.34 eV (15%) in HSE06-D3(BJ), 0.43 eV (19%) in rev-vdW-DF2, 0.49 eV (21%) in RPBE. Of 8 differences over 0.3 eV between those cases, r²SCAN+rVV10 had the right sign in 8, and was off by 0.63 eV (39%) on average. Most of the references rest on desorption peaks with an assumed prefactor, and are uncertain by about 15%. The largest misses, on diamond, are each for one mechanism. RPBE has no dispersion term, so can put a state that dispersion binds, as it does a large adsorbed molecule, far too high. The methods' agreement is therefore also counted without it."], "members": [{"member": "H", "r²SCAN+rVV10": 3.19, "HSE06-D3(BJ)": 3.19, "rev-vdW-DF2": 3.12, "RPBE": 2.81}, {"member": "none", "note": "No saddle was found.", "r²SCAN+rVV10": 2.68, "HSE06-D3(BJ)": 2.57, "rev-vdW-DF2": 2.41, "RPBE": 2.06}], "agreement": {"margin": 0.03, "all methods but RPBE": {"on_each_member's_sign": {"agree": 2, "disagree": 0}, "on_each_pair's_order": {"agree": 1, "disagree": 0}}, "all methods": {"on_each_member's_sign": {"agree": 2, "disagree": 0}, "on_each_pair's_order": {"agree": 1, "disagree": 0}}, "HSE06-D3(BJ) against r²SCAN+rVV10": {"on_each_member's_sign": {"agree": 2, "disagree": 0}, "on_each_pair's_order": {"agree": 1, "disagree": 0}, "mean_difference": -0.055, "mean_absolute_difference_as_percent_of_the_mean_size": 1.9, "mean_absolute_difference_in_changes_between_members_as_percent_of_their_mean_size": 21.6}, "rev-vdW-DF2 against r²SCAN+rVV10": {"on_each_member's_sign": {"agree": 2, "disagree": 0}, "on_each_pair's_order": {"agree": 1, "disagree": 0}, "mean_difference": -0.17, "mean_absolute_difference_as_percent_of_the_mean_size": 5.8, "mean_absolute_difference_in_changes_between_members_as_percent_of_their_mean_size": 39.2}, "RPBE against r²SCAN+rVV10": {"on_each_member's_sign": {"agree": 2, "disagree": 0}, "on_each_pair's_order": {"agree": 1, "disagree": 0}, "mean_difference": -0.5, "mean_absolute_difference_as_percent_of_the_mean_size": 17.0, "mean_absolute_difference_in_changes_between_members_as_percent_of_their_mean_size": 47.1}}}, {"quantity": "the reaction energy, in eV", "methods_and_checks": ["Plane-wave PAW DFT on slabs in the DFT code, with no zero-point terms. A learned potential proposed the structures, r²SCAN+rVV10 converged them, and any other method is a single point on those. This sort of step missed our check against measurements. Against 6 measured barriers to the desorption of H₂ from Si, Ge and diamond, and of HCl and HBr from Ge, with zero-point terms added and the lowest of our mechanisms for each, r²SCAN+rVV10 was off by 0.33 eV on average (15% of their mean size), and too high in 4. On the same structures the error was 0.34 eV (15%) in HSE06-D3(BJ), 0.43 eV (19%) in rev-vdW-DF2, 0.49 eV (21%) in RPBE. Of 8 differences over 0.3 eV between those cases, r²SCAN+rVV10 had the right sign in 8, and was off by 0.63 eV (39%) on average. Most of the references rest on desorption peaks with an assumed prefactor, and are uncertain by about 15%. The largest misses, on diamond, are each for one mechanism. RPBE has no dispersion term, so can put a state that dispersion binds, as it does a large adsorbed molecule, far too high. The methods' agreement is therefore also counted without it."], "members": [{"member": "H", "r²SCAN+rVV10": 3.19, "HSE06-D3(BJ)": 3.19, "rev-vdW-DF2": 3.12, "RPBE": 2.78}, {"member": "none", "r²SCAN+rVV10": 2.68, "HSE06-D3(BJ)": 2.57, "rev-vdW-DF2": 2.41, "RPBE": 2.06}], "agreement": {"margin": 0.03, "all methods but RPBE": {"on_each_member's_sign": {"agree": 2, "disagree": 0}, "on_each_pair's_order": {"agree": 1, "disagree": 0}}, "all methods": {"on_each_member's_sign": {"agree": 2, "disagree": 0}, "on_each_pair's_order": {"agree": 1, "disagree": 0}}, "HSE06-D3(BJ) against r²SCAN+rVV10": {"on_each_member's_sign": {"agree": 2, "disagree": 0}, "on_each_pair's_order": {"agree": 1, "disagree": 0}, "mean_difference": -0.055, "mean_absolute_difference_as_percent_of_the_mean_size": 1.9, "mean_absolute_difference_in_changes_between_members_as_percent_of_their_mean_size": 21.6}, "rev-vdW-DF2 against r²SCAN+rVV10": {"on_each_member's_sign": {"agree": 2, "disagree": 0}, "on_each_pair's_order": {"agree": 1, "disagree": 0}, "mean_difference": -0.17, "mean_absolute_difference_as_percent_of_the_mean_size": 5.8, "mean_absolute_difference_in_changes_between_members_as_percent_of_their_mean_size": 39.2}, "RPBE against r²SCAN+rVV10": {"on_each_member's_sign": {"agree": 2, "disagree": 0}, "on_each_pair's_order": {"agree": 1, "disagree": 0}, "mean_difference": -0.515, "mean_absolute_difference_as_percent_of_the_mean_size": 17.5, "mean_absolute_difference_in_changes_between_members_as_percent_of_their_mean_size": 41.2}}}]}